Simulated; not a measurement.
{"formula": "La3MnGaS7", "space_group": "P6_3", "property": "Raman spectrum", "method": {"name": "harmonic modes at Γ, from force constants by displacements in r²SCAN, and Born charges and Raman tensors by perturbation theory in PBEsol, with Placzek's formula for a powder's areas at 532 nm and 300 K, off resonance", "program": "The DFT code, with our own scripts for the modes, their symmetries and their areas", "known_error": "In our tests on 11 magnets with a gap, ten of them with a U, half of 62 measured Raman lines were met within 1.2%, and nine in ten within 3.8%."}, "notes": ["Strongest means of largest area. Widths aren't calculated, and a narrow line may stand taller.", "At third order the DFT code takes a magnet only in a GGA without a U, whose gap is usually far too narrow, and the response may then be several times too large. So the lines' areas, the permittivity and any longitudinal frequency are unsettled, and nothing that rests on them counts as a value.", "Only a few kinds of bond are examined in naming a mode's motion, so it may also stretch others.", "Scattering by magnons is left out.", "The remaining notes are on the crystal's structure and ground state.", "r²SCAN can choose the wrong magnetic order, or give one to a crystal that really has none."], "caution": "Some of these results are doubtful; see the notes after them.", "structure": {"cell": {"a": 10.266, "c": 6.068}, "sites": [["La", "6c", 0.1394, 0.3748, 0], ["Mn", "2a", 0, 0, 0.2186], ["Ga", "2b", "1/3", "2/3", 0.5814], ["S", "2b", "1/3", "2/3", 0.2131], ["S", "6c", 0.0883, 0.2334, 0.4602], ["S", "6c", 0.1003, 0.5823, 0.7291]], "relaxed_in": "r²SCAN", "starting_structure": "a measured one from the Crystallography Open Database"}, "values": {"lines_allowed_by_symmetry": 34, "strongest_line_cm-1": null, "strongest_line_percent_of_area": null, "strongest_line_efficiency_1e-9_per_cm_per_sr": null, "total_efficiency_1e-9_per_cm_per_sr": null, "lines": [{"frequency_cm-1": 52, "symmetry": "A", "area_percent_of_strongest": null, "kinetic_energy_and_motion": "La 76%, S 19%"}, {"frequency_cm-1": 72, "symmetry": "E1", "area_percent_of_strongest": null, "kinetic_energy_and_motion": "La 88%"}, {"frequency_cm-1": 74, "symmetry": "E2", "area_percent_of_strongest": null, "kinetic_energy_and_motion": "La 91%"}, {"frequency_cm-1": 77, "symmetry": "A", "area_percent_of_strongest": null, "kinetic_energy_and_motion": "Mn 45%, S 32%, La 21%"}, {"frequency_cm-1": 80, "symmetry": "E2", "area_percent_of_strongest": null, "kinetic_energy_and_motion": "La 61%, S 20%, Ga 16%"}, {"frequency_cm-1": 90, "symmetry": "E1", "area_percent_of_strongest": null, "kinetic_energy_and_motion": "La 66%, Mn 20%"}, {"frequency_cm-1": 99, "symmetry": "E2", "area_percent_of_strongest": null, "kinetic_energy_and_motion": "La 64%, Ga 26%"}, {"frequency_cm-1": 113, "symmetry": "E1", "area_percent_of_strongest": null, "kinetic_energy_and_motion": "Ga 39%, S 29%, La 21%"}, {"frequency_cm-1": 118, "symmetry": "E2", "area_percent_of_strongest": null, "kinetic_energy_and_motion": "Mn 61%"}, {"frequency_cm-1": 128, "symmetry": "E2", "area_percent_of_strongest": null, "kinetic_energy_and_motion": "La 44%, Mn 27%, S 16%"}, {"frequency_cm-1": 136, "symmetry": "A", "area_percent_of_strongest": null, "kinetic_energy_and_motion": "S 38%, La 29%, Ga 24%"}, {"frequency_cm-1": 136, "symmetry": "E1", "area_percent_of_strongest": null, "kinetic_energy_and_motion": "S 40%, La 39%, Mn 17%"}, {"frequency_cm-1": 137, "symmetry": "A", "area_percent_of_strongest": null, "kinetic_energy_and_motion": "S 50%, Mn 33%; stretches Mn–S"}, {"frequency_cm-1": 155, "symmetry": "E1", "area_percent_of_strongest": null, "kinetic_energy_and_motion": "S 87%"}, {"frequency_cm-1": 165, "symmetry": "A", "area_percent_of_strongest": null, "kinetic_energy_and_motion": "La 89%"}, {"frequency_cm-1": 175, "symmetry": "E2", "area_percent_of_strongest": null, "kinetic_energy_and_motion": "S 93%; stretches Mn–S"}, {"frequency_cm-1": 189, "symmetry": "E2", "area_percent_of_strongest": null, "kinetic_energy_and_motion": "S 89%"}, {"frequency_cm-1": 193, "symmetry": "A", "area_percent_of_strongest": null, "kinetic_energy_and_motion": "S 79%; turns GaS₄ groups"}, {"frequency_cm-1": 195, "symmetry": "E1", "area_percent_of_strongest": null, "kinetic_energy_and_motion": "S 74%, Mn 17%"}, {"frequency_cm-1": 200, "symmetry": "E1", "area_percent_of_strongest": null, "kinetic_energy_and_motion": "S 86%"}, {"frequency_cm-1": 206, "symmetry": "A", "area_percent_of_strongest": null, "kinetic_energy_and_motion": "S 91%"}, {"frequency_cm-1": 212, "symmetry": "E2", "area_percent_of_strongest": null, "kinetic_energy_and_motion": "S 95%"}, {"frequency_cm-1": 216, "symmetry": "E2", "area_percent_of_strongest": null, "kinetic_energy_and_motion": "S 94%"}, {"frequency_cm-1": 220, "symmetry": "E1", "area_percent_of_strongest": null, "kinetic_energy_and_motion": "S 83%"}, {"frequency_cm-1": 236, "symmetry": "A", "area_percent_of_strongest": null, "kinetic_energy_and_motion": "S 84%"}, {"frequency_cm-1": 244, "symmetry": "E1", "area_percent_of_strongest": null, "kinetic_energy_and_motion": "S 91%"}, {"frequency_cm-1": 249, "symmetry": "E2", "area_percent_of_strongest": null, "kinetic_energy_and_motion": "S 93%"}, {"frequency_cm-1": 263, "symmetry": "A", "area_percent_of_strongest": null, "kinetic_energy_and_motion": "S 95%; stretches Mn–S"}, {"frequency_cm-1": 271, "symmetry": "E2", "area_percent_of_strongest": null, "kinetic_energy_and_motion": "S 98%"}, {"frequency_cm-1": 288, "symmetry": "E1", "area_percent_of_strongest": null, "kinetic_energy_and_motion": "S 88%"}, {"frequency_cm-1": 332, "symmetry": "E1", "area_percent_of_strongest": null, "kinetic_energy_and_motion": "S 77%, Ga 22%; stretches Ga–S antisymmetrically"}, {"frequency_cm-1": 339, "symmetry": "A", "area_percent_of_strongest": null, "kinetic_energy_and_motion": "S 98%; stretches Ga–S symmetrically"}, {"frequency_cm-1": 342, "symmetry": "E2", "area_percent_of_strongest": null, "kinetic_energy_and_motion": "S 72%, Ga 27%; stretches Ga–S antisymmetrically"}, {"frequency_cm-1": 378, "symmetry": "A", "area_percent_of_strongest": null, "kinetic_energy_and_motion": "S 78%, Ga 22%; stretches Ga–S antisymmetrically"}], "optical_modes_by_where_symmetry_allows_them": {"Raman": "12E2", "Raman and infrared": "11A + 11E1", "neither Raman nor infrared": "12B"}, "mean_electronic_permittivity_in_PBEsol": null}, "ground_state": {"method": "r²SCAN", "program": "dft", "energy_above_hull_meV_per_atom": 0, "magnetic_order": "antiferromagnetic"}, "notes_on_the_results": {"notes": ["By the unsettled areas, the line of largest area, at 263 cm⁻¹ and of symmetry A, has an efficiency of 2425 × 10⁻⁹ per cm and steradian, and 38% of the area of all the transverse lines. Together, they have 6446 × 10⁻⁹ per cm and steradian.", "In the vibration at 263 cm⁻¹, with the largest move of an atom taken as 0.1 Å, the first-order changes of length include −0.01 to +0.02 Å for Ga–S (2.23 to 2.28 Å long), +0.08 Å for Mn–S (2.56 to 2.62 Å long) and −0.05 to +0.04 Å for La–S (2.87 to 3.07 Å long, and changing most at 3.07).", "For the three strongest lines by the unsettled areas, the sites with at least 15% of the kinetic energy are: S2 (88%) in the A line at 263 cm⁻¹; S3 (87%) in the A line at 339 cm⁻¹; S2 (39%) and Mn (33%) in the A line at 137 cm⁻¹. An element's sites are numbered in the structure's order.", "With a least direct gap of only 1.26 eV in PBEsol, the Raman strengths are rough, and in our test a gap of 1.2 eV gave ZnO the wrong strongest line. They grow fast as a gap narrows, so any error in the gap shows in them, and a laser of 2.33 eV that is near the real gap, or above it, gives other strengths, by resonance.", "Polar modes are given at their transverse frequencies, with only the Raman area that is scattered within about 15 cm⁻¹ of those. Their longitudinal and oblique waves scatter at other frequencies, up to 388 cm⁻¹, and are left out of the lines, the total and the shares.", "A separate calculation of its harmonic spectrum, by frozen waves, found no imaginary mode at its own wavevectors.", "The remaining notes are on the crystal's structure and ground state.", "Without a U, the gap in r²SCAN of a compound with moments on an open d shell can be several times too narrow."]}, "run_times": {"this_property": ["r²SCAN finite-difference Γ-point phonons with their ground state (24 atoms, 45 k-points, spin-polarised): 29 min on 16 vCPUs (AMD EPYC).", "PBEsol single point, 2 runs (24 atoms, 36 k-points, spin-polarised): 36 to 39 s each on 4 vCPUs (AMD EPYC).", "PBEsol single point, 2 runs (24 atoms, spin-polarised): 14 s (45 k-points) and 24 s (96 k-points) on 16 vCPUs (AMD EPYC).", "PBEsol DFPT Raman tensors and χ⁽²⁾ with their ground state (24 atoms, 36 k-points, 4×4×4 k-mesh for the field's response in a reduced basis, spin-polarised): 63 min on 16 vCPUs (AMD EPYC).", "PBEsol DFPT Raman tensors and χ⁽²⁾ with their ground state (24 atoms, 45 k-points, 288-point k-mesh for the field's response in a reduced basis, spin-polarised): 2.0 h on 32 vCPUs (AMD EPYC).", "PBEsol DFPT permittivity and Born charges with their ground state (24 atoms, 45 k-points, further k-points of its own for the field's response, spin-polarised): 2.2 min on 16 vCPUs (AMD EPYC).", "PBEsol single point with band energies, 3 runs (24 atoms, 96 k-points, spin-polarised): from 38 s (bands at 32 k-points) to 82 s (bands at 86 k-points) on 16 vCPUs (AMD EPYC), summing to 3.0 min.", "Together these used 89 vCPU-hours."]}}